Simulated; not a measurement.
{"formula": "MgZn2CrN4", "space_group": "Pmn2_1", "property": "lattice thermal conductivity", "of": {"temperature_K": 300}, "method": {"name": "the phonons' Boltzmann equation with three-phonon, four-phonon and isotope scattering, and wave-like tunnelling between branches, on forces from r²SCAN", "program": "The DFT code, phono3py 4.13 and FourPhonon 1.3, with our own scripts for the force constants", "known_error": "In our test of r²SCAN near 300 K on 44 crystals that are bonded in three dimensions, it lay typically 13% above single crystals' measured values and 50% above polycrystals', and one in ten was off by a factor of 2."}, "notes": ["Mg and Zn are ordered here on sites with like surroundings, over which a real sample may mix them at random. The conductivity is the ordered model's. Scattering by disorder is left out, so the disordered alloy's may be several times lower, above all where it mixes unlike masses.", "The conductivity is a mean over directions, for the perfect lattice as it is at 0 K, whether or not that survives to this temperature.", "The force constants were fitted to the forces in 86 randomly displaced supercells, with Born charges found by perturbation theory with r²SCAN.", "The strongest bonds set the cubic forces' share, which says little of a loosely held atom.", "The carriers' medians are weighted by the heat that each mode carries, and that of the free path needn't be the product of the other two. These medians follow whichever modes still carry the heat, so more scattering can raise them.", "Branches are counted from the lowest at each wavevector.", "The phonons' mesh has 441 wavevectors, and a listed mode's share of the heat is that of all its equivalent wavevectors together. The modes nearest Γ also stand for the longer waves that the mesh misses, so their shares, and those of the lowest frequencies, depend on the mesh.", "Tunnelling between branches is in the conductivity, and is left out of the shares of the heat and of the medians.", "The grains' walls are taken to scatter every phonon. The values by axis within one grain include tunnelling.", "Wavevectors q are in the reciprocal axes of the conventional cell.", "The remaining notes are on the crystal's structure and ground state.", "The gap in r²SCAN is typically 20 to 30% too narrow, by our tests."], "values": {"conductivity_W_per_m_K": 25, "conductivity_by_axis_W_per_m_K": {"a": 26, "b": 24, "c": 26}, "isotopically_pure_conductivity_W_per_m_K": 26, "conductivity_in_100_nm_grains_W_per_m_K": 8.8, "conductivity_by_axis_within_one_100_nm_grain_W_per_m_K": {"a": 10, "b": 7.6, "c": 8.8}, "frequency_below_which_heat_is_carried_in_100_nm_grains_cm-1": {"50%": 90, "90%": 209}, "percent_of_heat_by_the_lowest_three_branches_in_100_nm_grains": 71, "lattice_thermal_diffusivity_mm2_per_s": 9.7, "isochoric_heat_capacity_MJ_per_m3_K": 2.6, "heat_carriers": {"median_free_path_nm": 230, "median_speed_km_per_s": 3.5, "median_lifetime_ps": 66, "percent_of_heat_capacity_that_carries_half_the_heat": 0.52}, "frequency_below_which_heat_is_carried_cm-1": {"50%": 61, "90%": 115}, "percent_of_heat_by_frequency_cm-1": {"0 to 40": 23, "40 to 60": 25, "60 to 80": 23, "80 to 100": 14, "100 to 120": 7, "120 to 140": 2, "140 to 160": 1, "160 to 180": 1, "over 180": 5}, "percent_of_heat_by_branch": {"1": 35, "2": 33, "3": 20, "4": 3, "5": 0, "6": 0, "7 to 48": 7}, "modes_that_carry_the_most_heat": [{"branch": 2, "at": "q = (1/7, 0, 0)", "equivalent_wavevectors": 2, "frequency_cm-1": 29, "speed_km_per_s": 3.9, "lifetime_ps": 330, "percent_of_heat": 3.6}, {"branch": 3, "at": "q = (0, 0, 1/9)", "equivalent_wavevectors": 2, "frequency_cm-1": 54, "speed_km_per_s": 7.4, "lifetime_ps": 92, "percent_of_heat": 3.4}, {"branch": 3, "at": "q = (0, 1/7, 0)", "equivalent_wavevectors": 2, "frequency_cm-1": 61, "speed_km_per_s": 6.8, "lifetime_ps": 79, "percent_of_heat": 3.2}, {"branch": 3, "at": "q = (1/7, 0, 0)", "equivalent_wavevectors": 2, "frequency_cm-1": 52, "speed_km_per_s": 6.7, "lifetime_ps": 98, "percent_of_heat": 3.1}, {"branch": 1, "at": "q = (0, 1/7, 0)", "equivalent_wavevectors": 2, "frequency_cm-1": 31, "speed_km_per_s": 3.5, "lifetime_ps": 280, "percent_of_heat": 3.0}, {"branch": 1, "at": "q = (1/7, 1/7, 1/9)", "equivalent_wavevectors": 8, "frequency_cm-1": 46, "speed_km_per_s": 3.5, "lifetime_ps": 100, "percent_of_heat": 2.8}, {"branch": 1, "at": "q = (0, 0, 1/9)", "equivalent_wavevectors": 2, "frequency_cm-1": 24, "speed_km_per_s": 3.4, "lifetime_ps": 350, "percent_of_heat": 2.7}, {"branch": 2, "at": "q = (1/7, 1/7, 0)", "equivalent_wavevectors": 4, "frequency_cm-1": 42, "speed_km_per_s": 3.5, "lifetime_ps": 150, "percent_of_heat": 2.6}], "heat_capacity_weighted_anharmonic_linewidth_percent_of_frequency": 1.2, "cubic_forces_at_classical_thermal_displacements_percent_of_harmonic": 16, "four_phonon_percent_of_heat_carrying_phonons_scattering": 5, "tunnelling_percent_of_conductivity": 1}, "structure": {"cell": {"a": 6.428, "b": 5.511, "c": 5.2}, "sites": [["Mg", "2a", 0, 0.1554, 0], ["Zn", "4b", 0.2466, 0.3306, 0.4927], ["Cr", "2a", 0, 0.8231, 0.4938], ["N", "2a", 0, 0.1247, 0.5963], ["N", "2a", 0, 0.8127, 0.1623], ["N", "4b", 0.223, 0.6769, 0.6069]], "relaxed_in": "r²SCAN", "starting_structure": "a calculated one from the Alexandria database"}, "ground_state": {"method": "r²SCAN", "program": "dft", "energy_above_hull_meV_per_atom": 0, "magnetic_order": "none"}, "notes_on_the_results": {"notes": ["The conductivity would be 5% higher without four-phonon scattering, and unchanged in the relaxation-time approximation.", "Our own correction for the longest sound waves, which phono3py's mesh samples poorly, gives 19% of the conductivity.", "By the fitted force constants, the lowest optical mode at Γ is 107 cm⁻¹, moving the atoms mostly along a, with 90% of its kinetic energy on Zn and 10% on N; and the lowest mode of the waves that double the cell, at q = (0, 1/2, 0), is 83 cm⁻¹, moving the atoms mostly along a, with 62% of its kinetic energy on Zn, 17% on N and 14% on Cr. A mode can be low because its atoms are heavy, so these shares needn't show which atom is held most loosely.", "A separate calculation of its harmonic spectrum, by frozen waves, found no imaginary mode at its own wavevectors."]}, "run_times": {"this_property": ["Drawing of randomly displaced supercells: 3 s on 4 vCPUs (AMD EPYC).", "r²SCAN single point, 90 runs: from 6 s (48 atoms, 12 k-points) to 34 s (80 atoms, 18 k-points) on 16 vCPUs, summing to 22 min.", "r²SCAN DFPT permittivity and Born charges with their ground state (16 atoms, 96 k-points, further k-points of its own for the field's response): 17 s on 16 vCPUs (AMD EPYC).", "phono3py and FourPhonon, phonon Boltzmann transport with three-phonon scattering and randomly sampled four-phonon processes, after a fit of force constants to given forces (16 atoms, 441 three-phonon q-points): 2.7 min on 16 vCPUs (Intel Xeon).", "Together these used 6.6 vCPU-hours."]}}